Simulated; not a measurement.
{"formula": "Y2ZrAu6", "space_group": "C2/m", "property": "plasma frequency and Fermi velocity", "method": {"name": "r²SCAN", "program": "The DFT code and BoltzTraP2 26.3.1", "known_error": "In our tests on 28 metals, its plasma frequencies missed the measured ones by 13% in the median and were mostly too high, most of all in the magnets Fe and FeSn, at 1.7 and 2.6 times the measured."}, "notes": ["BoltzTraP2 interpolated the bands from 2348 irreducible k-points. The sums over the Fermi surface are at 300 K, without spin–orbit coupling. The plasma frequency is Drude's, unscreened. All electrons are taken to have one mean free path λ, which isn't calculated. Correlations that make electrons heavier are left out."], "structure": {"cell": {"a": 5.152, "b": 16.105, "c": 5.129, "beta": 120.1}, "sites": [["Y", "4g", 0, 0.3337, 0], ["Zr", "2c", 0, 0, 0.5], ["Au", "4i", 0.3387, 0, 0.1689], ["Au", "8j", 0.1622, 0.1597, 0.3342]], "relaxed_in": "r²SCAN", "starting_structure": "a calculated one from the Alexandria database"}, "values": {"plasma_frequency_eV": 3.14, "rms_fermi_velocity_1e5_m_per_s": 4.54, "resistivity_times_mean_free_path_1e-16_ohm_m2": 24.8, "lowest_plasma_frequency_eV": 2.66, "highest_plasma_frequency_eV": 3.83, "resistivity_times_mean_free_path_along_best_axis_1e-16_ohm_m2": 17.8, "resistivity_times_mean_free_path_along_worst_axis_1e-16_ohm_m2": 32.5}, "ground_state": {"method": "r²SCAN", "program": "dft", "energy_above_hull_meV_per_atom": 89, "magnetic_order": "none"}, "notes_on_the_results": {"notes": ["The plasma frequency is 3.83 eV at 4° from [10−1], 2.79 along b and 2.66 at 4° from [101], with a root mean square of 3.14. On their own k-mesh, these sums have 0.37 states per eV and atom at the Fermi level.", "The resistivity times λ is 17.8 × 10⁻¹⁶ Ω m² at 8° from [10−1], 29.6 along b and 32.5 at 8° from [101], with a harmonic mean of 24.8."]}, "run_times": {"this_property": ["r²SCAN single point with band energies, 8 runs (9 atoms, 256 k-points): from 12 s (bands at 320 k-points) to 44 s (bands at 886 k-points) on 16 vCPUs, summing to 3.4 min.", "BoltzTraP2, band interpolation and Boltzmann transport, 4 runs (9 atoms, 4 bands): from 3 s (136 irreducible k-points) to 38 s (2,348 irreducible k-points) on 4 vCPUs (AMD EPYC), summing to 54 s.", "Together these used 59 vCPU-minutes."]}}